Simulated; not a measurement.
{"formula": "C14H28N4O18S2V2", "space_group": "P-1", "property": "orbital make-up of the electronic states", "method": {"name": "r²SCAN+rVV10, with Löwdin's projections of the states", "program": "our DFT code", "known_error": "In our tests on 61 crystals, our DFT code and VASP agreed within 0.05 eV on a centre and 1 point on a share nine times in ten, but another choice of orbitals often changes a share by 10 to 60% of itself, and typically moves a centre by 0.1 eV, or by 0.3 for an early metal's d and 0.7 for a metal's p."}, "notes": ["Our DFT code projects the states on free atoms' orbitals, made orthogonal by Löwdin's method, and our own script averages over energy, so counts and shares are approximate.", "A shell's centre is the mean energy of the middle 80% of its filled states, over all its element's atoms, and its marks are the means around their 10% and 90% points. Its count includes its share of the bonds, so a formally empty shell has one too.", "Energies are from the valence-band top, and states are counted down to −12 eV. A shell may have gaps between its marks, so its centre is a mean and needn't be a level. Weight in a distant band can pull a mark far out, and the centre too.", "The shares of the highest filled and the lowest empty state are means over any states that are degenerate with them. Those within 0.3 eV can differ, since a flatter band nearby can outweigh that state.", "The rest of the states lies in shells that aren't named, such as most elements' outer s, or in no orbital, as between the atoms. Most metals' empty p shells aren't projected on, so their neighbours' counts and shares take in part of that weight.", "The remaining notes are on the crystal's structure and ground state.", "Without a U, the gap in r²SCAN+rVV10 of a compound with moments on an open d shell can be several times too narrow.", "r²SCAN+rVV10 can choose the wrong magnetic order, or give one to a crystal that really has none."], "caution": "Some of these results are doubtful; see the notes after them.", "values": {"filled_shells": {"N 2p": {"electrons_per_atom": 3.3, "centre_eV": -7.84, "lower_mark_eV": -10.1, "upper_mark_eV": -4.3}, "H 1s": {"electrons_per_atom": 0.6, "centre_eV": -6.44, "lower_mark_eV": -10.0, "upper_mark_eV": -3.9}, "V 3d": {"electrons_per_atom": 3.1, "centre_eV": -3.09, "lower_mark_eV": -6.9, "upper_mark_eV": 0.0}, "C 2p": {"electrons_per_atom": 2.4, "centre_eV": -6.22, "lower_mark_eV": -9.1, "upper_mark_eV": -3.8}, "O 2p": {"electrons_per_atom": 4.7, "centre_eV": -4.36, "lower_mark_eV": -8.3, "upper_mark_eV": -1.9}, "S 3p": {"electrons_per_atom": 1.2, "centre_eV": -7.22, "lower_mark_eV": -8.5, "upper_mark_eV": -4.8}}, "shares_within_0.3_eV_of_the_valence_band_top_percent": {"V 3d": 82, "O 2p": 14, "C 2p": 2, "the rest": 2}, "shares_within_0.3_eV_of_the_conduction_band_bottom_percent": {"O 2p": 43, "C 2p": 39, "V 3d": 14, "the rest": 3}, "shares_of_the_highest_filled_state_percent": {"V 3d": 81, "O 2p": 15, "C 2p": 2, "the rest": 2}, "shares_of_the_lowest_empty_state_percent": {"O 2p": 43, "C 2p": 40, "V 3d": 14, "the rest": 3}}, "structure": {"cell": {"a": 6.119, "b": 8.553, "c": 12.003, "alpha": 76.92, "beta": 75.5, "gamma": 82.09}, "sites": [["N", "2i", 0.0301, 0.116, 0.0658], ["N", "2i", 0.0684, 0.45, 0.2986], ["H", "2i", 0.0655, 0.4906, 0.3732], ["H", "2i", 0.0971, 0.546, 0.7102], ["H", "2i", 0.0786, 0.9063, 0.7516], ["H", "2i", 0.0646, 0.8728, 0.1481], ["H", "2i", 0.0944, 0.2045, 0.3781], ["H", "2i", 0.1245, 0.7107, 0.8358], ["H", "2i", 0.1161, 0.2017, -0.0044], ["H", "2i", 0.1599, 0.5274, 0.2284], ["H", "2i", 0.2923, 0.3199, 0.1149], ["H", "2i", 0.2816, 0.7753, 0.9699], ["H", "2i", 0.2867, 0.9767, 0.8846], ["H", "2i", 0.3229, 0.9607, 0.0912], ["H", "2i", 0.3393, 0.1219, 0.1945], ["H", "2i", 0.3547, 0.2955, 0.318], ["V", "2i", 0.3625, 0.8089, 0.3873], ["C", "2i", 0.0031, 0.8161, 0.8257], ["C", "2i", 0.159, 0.9542, 0.0732], ["C", "2i", 0.1893, 0.2854, 0.3035], ["C", "2i", 0.1926, 0.8953, 0.9599], ["C", "2i", 0.2181, 0.228, 0.1894], ["C", "2i", 0.3849, 0.4757, 0.5005], ["C", "2i", 0.4263, 0.9599, 0.558], ["O", "2i", 0.1298, 0.8888, 0.3556], ["O", "2i", 0.1858, 0.3624, 0.9054], ["O", "2i", 0.2515, 0.5871, 0.4569], ["O", "2i", 0.3053, 0.856, 0.5535], ["O", "2i", 0.3423, 0.3344, 0.5441], ["O", "2i", 0.3796, 0.5252, 0.7265], ["O", "2i", 0.4107, 0.6098, 0.1259], ["O", "2i", 0.4408, 0.0046, 0.6486], ["O", "2i", 0.455, 0.2322, 0.7651], ["S", "2i", 0.4038, 0.3823, 0.8191]], "relaxed_in": "r²SCAN+rVV10", "starting_structure": "a measured one from the Crystallography Open Database"}, "ground_state": {"method": "r²SCAN+rVV10", "program": "our DFT code", "energy_above_hull_meV_per_atom": 130, "magnetic_order": "antiferromagnetic"}, "notes_on_the_results": {"notes": ["What a shell has below the lowest energy that is counted, as in the 2s bands of N, O and F, is left out, so its count can be short. That limit may run through a band here, so the marks and centres of N 2p and H 1s may depend on it."]}, "run_times": {"this_property": ["Our DFT code, r²SCAN+rVV10 single point with density of states (68 atoms, 45 k-points, 350-point k-mesh for the density of states, spin-polarised): 18 min on 16 vCPUs (AMD EPYC)."]}}